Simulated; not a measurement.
{"formula": "Cu2CdSiSe2S2", "space_group": "Fmm2", "property": "effective masses", "method": {"name": "r²SCAN without spin–orbit coupling or phonons, as the bare bands' conductivity masses, averaged over each edge's carriers at 300 K", "program": "The DFT code and BoltzTraP2 26.3.1"}, "notes": ["A carrier's mass is the harmonic mean over directions.", "The distance to the next band is the least at one k-point, among the states within 0.1 eV of the edge.", "The remaining notes are on the crystal's structure and ground state.", "r²SCAN puts Cu's and Ag's filled d levels too high, so such a compound's gap is typically 0.6 to 1.1 eV too narrow, and can close."], "caution": "Some of these results are doubtful; see the notes after them.", "values": {"electron_mass_mₑ": 0.19, "electron_masses_by_direction_mₑ": {"along b": 0.18, "along a": 0.19, "along c": 0.2}, "electron_density_of_states_mass_mₑ": 0.18, "effective_density_of_conduction_states_at_300_K_per_cm3": 1.9e+18, "conduction_bottom_at": "Γ", "distance_to_the_next_conduction_band_eV": 0.97, "hole_mass_mₑ": 0.97, "hole_masses_by_direction_mₑ": {"along b": 0.93, "along a": 0.93, "along c": 1.1}, "hole_density_of_states_mass_mₑ": 1.7, "effective_density_of_valence_states_at_300_K_per_cm3": 5.4e+19, "valence_top_at": "Γ", "distance_to_the_next_valence_band_eV": 0.0}, "structure": {"cell": {"a": 7.89, "b": 7.926, "c": 10.578}, "sites": [["Cu", "8b", 0.25, 0.25, 0], ["Cd", "4a", 0, 0, 0.2286], ["Si", "4a", 0, 0, 0.7305], ["Se", "8c", 0, 0.2241, 0.8669], ["S", "8d", 0.2169, 0, 0.6061]], "relaxed_in": "r²SCAN", "starting_structure": "a calculated one from the Open Quantum Materials Database"}, "ground_state": {"method": "r²SCAN", "program": "dft", "energy_above_hull_meV_per_atom": 15, "magnetic_order": "none"}, "notes_on_the_results": {"notes": ["The gap of these bands, 1.10 eV, is well under HSE06's with spin–orbit coupling, 1.89, so a light band's mass is probably too light."], "on_the_method": {"known_error": "These bands' gap is far from HSE06's, which our tests don't cover, and a light band's mass can then be off by a factor of two or more."}}, "run_times": {"this_property": ["r²SCAN single point with band energies, 2 runs (8 atoms, 4×4×4 k-mesh): 15 s (bands at 27 k-points) and 22 s (bands at 79 k-points) on 4 vCPUs (AMD EPYC).", "r²SCAN single point with band energies, 4 runs (8 atoms, 4×4×4 k-mesh): from 11 s to 14 s (both of those: bands at 320 k-points) on 16 vCPUs (AMD EPYC), summing to 52 s.", "BoltzTraP2, band interpolation and Boltzmann transport (8 atoms, 4 bands, 622 irreducible k-points): 41 s on 4 vCPUs (AMD EPYC).", "Together these used 19 vCPU-minutes."]}}